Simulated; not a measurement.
{"formula": "AuScO2", "space_group": "R-3m", "property": "orbital make-up of the electronic states", "method": {"name": "r²SCAN, with Löwdin's projections of the states", "program": "our DFT code", "known_error": "In our tests on 61 crystals, our DFT code and VASP agreed within 0.05 eV on a centre and 1 point on a share nine times in ten, but another choice of orbitals often changes a share by 10 to 60% of itself, and typically moves a centre by 0.1 eV, or by 0.3 for an early metal's d and 0.7 for a metal's p."}, "notes": ["Our DFT code projects the states on free atoms' orbitals, made orthogonal by Löwdin's method, and our own script averages over energy, so counts and shares are approximate.", "A shell's centre is the mean energy of the middle 80% of its filled states, over all its element's atoms, and its marks are the means around their 10% and 90% points. Its count includes its share of the bonds, so a formally empty shell has one too.", "What a shell has below the lowest energy that is counted, as in the 2s bands of N, O and F, is left out, so its count can be short.", "Energies are from the valence-band top, and states are counted down to −12 eV. A shell may have gaps between its marks, so its centre is a mean and needn't be a level. Weight in a distant band can pull a mark far out, and the centre too.", "The shares of the highest filled and the lowest empty state are means over any states that are degenerate with them. Those within 0.3 eV can differ, since a flatter band nearby can outweigh that state.", "The d shell of Sc is wide enough to take in part of the neighbours' states, so its weight in the filled states can be too high.", "These states are calculated without spin–orbit coupling, which would split Au 5d.", "The remaining notes are on the crystal's structure and ground state.", "In our tests on compounds of Rh, Ir, Pd, Pt or Au with oxygen or a halogen, the gap in r²SCAN was typically 30 to 50% narrower than HSE06's, which may itself be too wide.", "With spin–orbit coupling a gap in r²SCAN is usually too narrow, so it needn't be nearer the real one than the gap without."], "caution": "Some of these results are doubtful; see the notes after them.", "values": {"filled_shells": {"Au 5d": {"electrons_per_atom": 9.5, "centre_eV": -2.87, "lower_mark_eV": -5.3, "upper_mark_eV": -1.3}, "Sc 3d": {"electrons_per_atom": 1.2, "centre_eV": -4.44, "lower_mark_eV": -6.3, "upper_mark_eV": -1.8}, "O 2p": {"electrons_per_atom": 5.0, "centre_eV": -4.26, "lower_mark_eV": -6.3, "upper_mark_eV": -1.8}}, "shares_within_0.3_eV_of_the_valence_band_top_percent": {"Au 5d": 61, "O 2p": 17, "Sc 3d": 3, "the rest": 19}, "shares_within_0.3_eV_of_the_conduction_band_bottom_percent": {"Sc 3d": 39, "Au 5d": 10, "O 2p": 8, "the rest": 42}, "shares_of_the_highest_filled_state_percent": {"Au 5d": 63, "O 2p": 19, "the rest": 18}, "shares_of_the_lowest_empty_state_percent": {"Au 5d": 25, "Sc 3d": 19, "O 2p": 7, "the rest": 48}}, "structure": {"cell": {"a": 3.236, "c": 18.255}, "sites": [["Au", "3a", 0, 0, 0], ["Sc", "3b", 0, 0, 0.5], ["O", "6c", 0, 0, 0.112]], "relaxed_in": "r²SCAN", "starting_structure": "a calculated one from the Open Quantum Materials Database"}, "ground_state": {"method": "r²SCAN", "program": "our DFT code", "energy_above_hull_meV_per_atom": 18, "magnetic_order": "none"}, "notes_on_the_results": {"notes": ["The rest of the states lies in shells that aren't named, such as most elements' outer s, or in no orbital, as between the atoms. At the conduction-band bottom it is so large that the named shells are a poor description. Most metals' empty p shells aren't projected on, so their neighbours' counts and shares take in part of that weight."]}, "run_times": {"this_property": ["Our DFT code, r²SCAN single point with density of states (4 atoms, 9×9×9 k-mesh, 20×20×20 k-mesh for the density of states): 14 s on 4 vCPUs (AMD EPYC)."]}}